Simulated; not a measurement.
{"formula": "Sr3Th2ZrP6", "space_group": "C2/m", "property": "effective masses", "method": {"name": "r²SCAN+rVV10 without spin–orbit coupling or phonons, as the bare bands' conductivity masses, averaged over each edge's carriers at 300 K", "program": "The DFT code and BoltzTraP2 26.3.1", "known_error": "We have no test on the bands of thorium, whose masses depend strongly on the functional."}, "notes": ["A carrier's mass is the harmonic mean over directions.", "The distance to the next band is the least at one k-point, among the states within 0.1 eV of the edge.", "In reality an actinide's 5f bands are much changed by spin–orbit coupling and by correlation, which are left out, so the figures for any edge that is made of them are only a rough guide.", "Coordinates of k are in the reciprocal axes of the conventional cell."], "caution": "The crystal's structure or ground state is in some doubt; see the notes after the results.", "values": {"electron_mass_mₑ": 0.26, "electron_masses_by_direction_mₑ": {"along b": 0.24, "at 11° from [101]": 0.25, "at 10° from [10−1]": 0.31}, "electron_density_of_states_mass_mₑ": 0.61, "effective_density_of_conduction_states_at_300_K_per_cm3": 1.2e+19, "conduction_bottom_at": "zone-boundary point k = (0, 1, 0)", "distance_to_the_next_conduction_band_eV": 0.64, "hole_mass_mₑ": 0.47, "hole_masses_by_direction_mₑ": {"along a": 0.39, "along b": 0.39, "normal to the ab plane": 0.75}, "hole_density_of_states_mass_mₑ": 0.76, "effective_density_of_valence_states_at_300_K_per_cm3": 1.6e+19, "valence_top_at": "Γ", "distance_to_the_next_valence_band_eV": 0.0}, "structure": {"cell": {"a": 7.19, "b": 12.456, "c": 7.364, "beta": 109.05}, "sites": [["Sr", "2a", 0, 0, 0], ["Sr", "4g", 0, 0.3318, 0], ["Th", "4h", 0, 0.1664, 0.5], ["Zr", "2d", 0, 0.5, 0.5], ["P", "4i", 0.2558, 0, 0.7199], ["P", "8j", 0.2323, 0.341, 0.72]], "relaxed_in": "r²SCAN+rVV10", "starting_structure": "a calculated one from the Alexandria database"}, "ground_state": {"method": "r²SCAN+rVV10", "program": "dft", "energy_above_hull_meV_per_atom": 24, "magnetic_order": "none"}, "notes_on_the_results": {"notes": ["Two bands meet at the valence top, to within 5 meV.", "The remaining notes are on the crystal's structure and ground state.", "In r²SCAN+rVV10, a gap as narrow as this crystal's is often half the real one, or less."]}, "run_times": {"this_property": ["r²SCAN+rVV10 single point with band energies, 6 runs (12 atoms, 80 k-points): from 12 s (bands at 63 k-points) to 28 s (bands at 320 k-points) on 16 vCPUs, summing to 1.9 min.", "BoltzTraP2, band interpolation and Boltzmann transport (12 atoms, 5 bands, 704 irreducible k-points): 29 s on 4 vCPUs (AMD EPYC).", "Together these used 33 vCPU-minutes."]}}